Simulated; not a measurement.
{"formula": "LiMn2(PO4)2·2H2O", "space_group": "P1", "property": "effective masses", "method": {"name": "r²SCAN+U without spin–orbit coupling or phonons, as the bare bands' conductivity masses, averaged over each edge's carriers at 300 K", "program": "The DFT code and BoltzTraP2 26.3.1"}, "notes": ["A carrier's mass is the harmonic mean over directions.", "The distance to the next band is the least at one k-point, among the states within 0.1 eV of the edge.", "The moments are held in their order, which a real crystal may have lost at 300 K. Another order, even of nearly the same energy, can halve or double a heavy mass.", "Values are capped at 50 mₑ. A heavier mass is only rough, and the interpolation's noise can make it far too light.", "These masses can depend strongly on the U, and with the same U two codes differed by a quarter in one of our tests. Real carriers in such a crystal may hop as small polarons, which are left out.", "The remaining notes are on the crystal's structure and ground state.", "In our tests on oxides of divalent Mn or Ni, the gap in r²SCAN with a U was mostly too narrow, by up to 1.8 eV.", "r²SCAN+U can choose the wrong magnetic order, or give one to a crystal that really has none."], "caution": "Some of these results are doubtful; see the notes after them.", "values": {"electron_mass_mₑ": 11, "electron_masses_by_direction_mₑ": {"along a": 3.5, "at 6° from [01−1]": "over 50", "at 24° from [111]": "over 50"}, "electron_density_of_states_mass_mₑ": 11, "effective_density_of_conduction_states_at_300_K_per_cm3": 9.3e+20, "distance_to_the_next_conduction_band_of_its_spin_eV": 2.0, "hole_mass_mₑ": 43, "hole_masses_by_direction_mₑ": {"at 16° from c": 22, "at 13° from [1−10]": 44, "at 28° from the normal to the bc plane": "over 50"}, "hole_density_of_states_mass_mₑ": 19, "effective_density_of_valence_states_at_300_K_per_cm3": 2.1e+21, "distance_to_the_next_valence_band_of_its_spin_eV": 0.57}, "structure": {"cell": {"a": 5.01, "b": 5.445, "c": 7.58, "alpha": 104.21, "beta": 104.46, "gamma": 98.65}, "sites": [["Li", "1a", 0.0006, 0.0072, 0.0023], ["Mn", "1a", 0.4184, 0.6218, 0.0834], ["Mn", "1a", 0.8947, 0.1088, 0.5772], ["H", "1a", 0.0165, 0.6363, 0.7595], ["H", "1a", 0.7956, 0.5593, 0.3802], ["H", "1a", 0.8312, 0.471, 0.8581], ["H", "1a", 0.9795, 0.7462, 0.2975], ["P", "1a", 0.3236, 0.1899, 0.3357], ["P", "1a", 0.4806, 0.0534, 0.8261], ["O", "1a", 0.012, 0.4992, 0.8216], ["O", "1a", 0.1486, 0.9767, 0.7633], ["O", "1a", 0.1977, 0.2545, 0.5023], ["O", "1a", 0.215, 0.8986, 0.221], ["O", "1a", 0.2316, 0.3402, 0.1942], ["O", "1a", 0.5815, 0.3475, 0.9157], ["O", "1a", 0.5887, 0.9652, 0.6518], ["O", "1a", 0.5951, 0.9089, 0.9674], ["O", "1a", 0.6515, 0.2626, 0.4168], ["O", "1a", 0.81, 0.7207, 0.3429]], "relaxed_in": "r²SCAN+U (U = 1.7 eV on Mn)", "starting_structure": "a calculated one from the Materials Project"}, "ground_state": {"method": "r²SCAN+U", "program": "dft", "energy_above_hull_meV_per_atom": 19, "magnetic_order": "antiferromagnetic"}, "notes_on_the_results": {"notes": ["Electrons: 3.54 mₑ along a, 400 at 6° from [01−1] and 2600 at 24° from [111], with a harmonic mean of 10.5. Their density-of-states mass, with all bands and valleys, is 11.1 mₑ. At the edge's own wavevector, the next band of its spin lies 2.11 eV higher. Among the states within 0.1 eV of the edge, that vertical distance falls to about 2.00 eV.", "Holes: 21.8 mₑ at 16° from c, 44.4 at 13° from [1−10] and 810 at 28° from the normal to the bc plane, with a harmonic mean of 43.0. Their density-of-states mass, with all bands and valleys, is 19.1 mₑ. At the edge's own wavevector, the next band of its spin lies 0.59 eV lower. Among the states within 0.1 eV of the edge, that vertical distance falls to about 0.57 eV.", "The gap of these bands, 0.96 eV, is well under HSE06's, 2.30, but HSE06 can overstate the gaps of such compounds, so either may be the nearer.", "The magnetic cell is twice as large as the crystal's primitive cell. That folds the bands, so the next band can be the same one, brought from another wavevector."], "on_the_method": {"known_error": "We have no test on magnets or on bands as narrow as its electrons' and holes', whose masses depend strongly on the functional and the U, and whose real carriers often hop as small polarons."}}, "run_times": {"this_property": ["r²SCAN+U single point with band energies, 4 runs (38 atoms, 120 k-points, spin-polarised): from 2.5 min (bands at 82 k-points) to 8.2 min (bands at 320 k-points) on 16 vCPUs, summing to 19 min.", "BoltzTraP2, band interpolation and Boltzmann transport (38 atoms, 4 bands, 333 irreducible k-points): 5 s on 4 vCPUs (AMD EPYC).", "Together these used 5.0 vCPU-hours."]}}